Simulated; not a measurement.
{"formula": "Ti(IO3)4", "space_group": "P-1", "property": "effective masses", "method": {"name": "r²SCAN without spin–orbit coupling or phonons, as the bare bands' conductivity masses, averaged over each edge's carriers at 300 K", "program": "The DFT code and BoltzTraP2 26.3.1", "known_error": "In our tests against HSE06 with spin–orbit coupling, r²SCAN's mean masses were 8% off for the electrons of 12 semiconductors and 13% off for the holes of nine, which were mostly too light."}, "notes": ["A carrier's mass is the harmonic mean over directions.", "The distance to the next band is the least at one k-point, among the states within 0.1 eV of the edge.", "Spin–orbit coupling on its heavy atoms can change the masses markedly.", "Coordinates of k are in the reciprocal axes of the conventional cell.", "The remaining notes are on the crystal's structure and ground state.", "The gap in r²SCAN is typically 20 to 30% too narrow, by our tests."], "structure": {"cell": {"a": 5.38, "b": 6.813, "c": 7.521, "alpha": 89.91, "beta": 75.39, "gamma": 77.88}, "sites": [["Ti", "1a", 0, 0, 0], ["I", "2i", 0.0761, 0.3149, 0.3216], ["I", "2i", 0.4818, 0.2611, 0.7768], ["O", "2i", 0.0621, 0.738, 0.872], ["O", "2i", 0.1551, 0.4423, 0.6124], ["O", "2i", 0.262, 0.9036, 0.1304], ["O", "2i", 0.2751, 0.0743, 0.7991], ["O", "2i", 0.3389, 0.8005, 0.4557], ["O", "2i", 0.3483, 0.4045, 0.1828]], "relaxed_in": "r²SCAN", "starting_structure": "a calculated one from the Open Quantum Materials Database"}, "values": {"electron_mass_mₑ": 0.97, "electron_masses_by_direction_mₑ": {"at 25° from [101]": 0.55, "at 15° from b": 1.3, "at 20° from [10−1]": 2.0}, "electron_density_of_states_mass_mₑ": 1.0, "effective_density_of_conduction_states_at_300_K_per_cm3": 2.5e+19, "conduction_bottom_at": "zone-boundary point k = (0, 0.5, −0.5)", "distance_to_the_next_conduction_band_eV": 0.19, "hole_mass_mₑ": 2.5, "hole_masses_by_direction_mₑ": {"at 2° from [111]": 1.6, "at 5° from [01−1]": 3.1, "at 21° from the normal to the bc plane": 4.3}, "hole_density_of_states_mass_mₑ": 4.2, "effective_density_of_valence_states_at_300_K_per_cm3": 2.1e+20, "valence_top_at": "near k = (0.25, 0.27, 0.56)", "distance_to_the_next_valence_band_eV": 0.09}, "ground_state": {"method": "r²SCAN", "program": "dft", "energy_above_hull_meV_per_atom": 0, "magnetic_order": "none"}, "run_times": {"this_property": ["r²SCAN single point with band energies, 5 runs (17 atoms, 45 k-points): from 10 s (bands at 114 k-points) to 19 s (bands at 320 k-points) on 16 vCPUs (AMD EPYC), summing to 75 s.", "r²SCAN single point with band energies (17 atoms, 45 k-points, bands at 1 k-point): 17 s on 4 vCPUs (AMD EPYC).", "BoltzTraP2, band interpolation and Boltzmann transport (17 atoms, 7 bands, 643 irreducible k-points): 11 s on 4 vCPUs (AMD EPYC).", "Together these used 22 vCPU-minutes."]}}